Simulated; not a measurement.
{"step": "Ga• + H₂O → Ga–OH + H", "site": "a dangling bond on Ga, backed by two As and one O", "place": "0.8 Å into the GaAs from interface 1, the upper cation-terminated (001) face of GaAs under Al₂O₃", "stack": "Al₂O₃ on Ga-terminated GaAs(001)", "series": ["a molecule that passivates one dangling bond and frees an H atom (at H115, a dangling bond on Ga, backed by two As and one O) in a stack of Al₂O₃ on Ga-terminated GaAs(001), by the molecule", "the step X• + H₂O → X–OH + H (X is the site's own atom), at the dangling bonds in a stack of Al₂O₃ on Ga-terminated GaAs(001)"], "model": "The clean cell has 257 atoms and is 11.3 × 11.3 Å in the plane. It repeats 18 Å of GaAs and 13 Å of amorphous Al₂O₃, with no vacuum. The cell is a periodic stack of 18 Å of GaAs(001), at its own r²SCAN lattice in the plane, and 13 Å of amorphous Al₂O₃, of about 3.2 g/cm³. The channel's two faces have 31 Ga–O and 2 Ga–H bonds. The film has just enough oxygen to close every shell. The learned potentials NEP89 and PET-MAD melted the film and cooled it over about 140 ps, with restraints that kept the faces' chosen bonds, the layers and a small dipole, and kept it from crystallising. It was chosen from several such quenches for a clean gap and a weak field in the channel, in r²SCAN. r²SCAN made and undid 24 defects in it, to let it settle, and relaxed its atoms and its period. A real interface has many local structures, and this is only one model.", "method": "Plane-wave PAW DFT in our DFT code, with waves that fade out about a cutoff of 510 eV and end at 561, the one k-point (¼, ¼, ¼) and 0.01 eV of Gaussian smearing. A model of springs sketched routes for this step, with its possible partners and the sides from which they meet. A learned potential followed those, and proposed 3 routes. The meta-GGA r²SCAN took a single point at each one's top, and relaxed the ends of each, with all atoms free in a fixed lattice. It ran a climbing-image nudged elastic band of five inner images on 2 of them, and the one with about the lowest top is given, with a preference for the named bonds and for low ends. The screened hybrid HSE06 then relaxed that route's ends and band again. The values in the double range-separated hybrid HISS and the long-range corrected hybrid LC-ωPBE are single points on HSE06's structures. The values in r²SCAN+rVV10 and the GGA RPBE are single points on r²SCAN's structures. The periodic images of each stage's fitted dipole are removed by this study's own model of layered dielectrics. Every functional's start, top and end were solved with a search for lower electronic states. This is one step at one site of one model, and another mechanism can be lower. The energies have no vibrations, tunnelling or temperature.", "known_errors": "Against 10 measured activation energies of H₂'s reaction with dangling bonds and of the H's loss, with zero-point terms, HSE06 was 0.35 eV off on average (16% of their size). That missed our marks, but beat predicting no change between like cases. The others' mean misses were: HISS 0.36 eV (17%), r²SCAN 0.39 eV (18%). At the Si and Ge of a channel, its barriers counted from H₂ in the gas were on average 0.33 eV too low (21%), and its energies to free an H atom 0.48 eV too high (18%). Some of the measured barriers count from H₂ dissolved in the oxide, which could move that first error by 0.1 eV (6%) either way. Those are all in Si, SiGe, SiC or SiO₂, and no other material's, passivant's or step's energy was checked. In 162 cases drawn at random, a wider search from another seed found a top over 0.1 eV lower in r²SCAN for 11, by up to 1.05 eV (65% of its barrier). In 124 cases, VASP's r²SCAN barrier on the same structures differed by 0.01 eV on average (0.9%). A site alone was relaxed once from the clean stack's structure, with no search for lower forms. ", "notes": ["In HSE06 and r²SCAN the H that is given off ends bonded to As92 and Ga103, and not as a free atom.", "In HSE06 and r²SCAN the program warned that an end may lie above its minimum, which would make the barrier from it too low.", "In HSE06 the path passes a well of at least 0.23 eV, so it is more than one step, and only one of its tops was climbed.", "In r²SCAN the path dips at least 0.14 eV under its start on that side of the top, so the barrier from that dip is higher.", "In r²SCAN another route's end, with the products placed otherwise, lies 0.73 eV under this one's, so the barrier from there is that much higher."], "conventions": "The reaction energy is the end's less the start's. Each is this route's own local minimum, with the reactants or the products side by side, and their lowest form can lie well under it. Atoms keep their numbers in the clean stack, but for added ones and the site's own H, which follow those, and z runs across the layers. Each near atom is given in one periodic image, so a bond may cross the cell's edge. An IAO charge is an atom's charge in our DFT code's intrinsic atomic orbitals.", "bonds_in_HSE06": {"broken": ["As92–Ga103", "Al172–O222", "Al181–O242", "O234–Al246", "O258–H260"], "formed": ["As92–H260", "Ga100–O222", "Ga103–O258", "Ga103–H260", "O112–Al137", "O113–Al201", "Al181–O211", "Al192–O255", "Al201–O251"]}, "barrier_eV": {"HSE06": 0.76, "HISS": 0.92, "LC-ωPBE": 0.93, "r²SCAN": 0.66, "r²SCAN+rVV10": 0.62, "RPBE": 0.44}, "reverse_barrier_eV": {"HSE06": 0.37, "HISS": 0.39, "LC-ωPBE": 0.37, "r²SCAN": 0.35, "r²SCAN+rVV10": 0.34, "RPBE": 0.3}, "reaction_energy_eV": {"HSE06": 0.39, "HISS": 0.53, "LC-ωPBE": 0.56, "r²SCAN": 0.31, "r²SCAN+rVV10": 0.29, "RPBE": 0.14}, "eV over the neutral dangling bond alone and H₂O in the gas": {"start": {"HSE06": -0.19, "HISS": -0.44, "LC-ωPBE": -0.48, "r²SCAN": -0.42, "r²SCAN+rVV10": -0.61, "RPBE": 0.71}, "top": {"HSE06": 0.58, "HISS": 0.48, "LC-ωPBE": 0.44, "r²SCAN": 0.24, "r²SCAN+rVV10": 0.02, "RPBE": 1.16}, "end": {"HSE06": 0.21, "HISS": 0.09, "LC-ωPBE": 0.07, "r²SCAN": -0.11, "r²SCAN+rVV10": -0.32, "RPBE": 0.86}}, "agreement_of_the_functionals": {"spread_of_the_barrier": "0.49 eV, or 64% of HSE06's barrier", "all_give_the_reaction_energy_one_sign": true}, "paths": {"HSE06": {"distance_along_it_angstrom": [0.0, 1.32, 2.61, 4.16, 4.82, 6.61, 8.21], "uncorrected_energy_eV": [0.0, 0.21, -0.02, 0.14, 0.2, 0.78, 0.39], "lengths_angstrom": {"As92–Ga103": [2.41, 2.41, 2.4, 2.4, 2.4, 2.78, 3.29], "As92–H260": [3.77, 3.33, 3.3, 3.31, 3.26, 2.45, 1.92], "Ga100–O222": [2.91, 2.91, 2.86, 2.08, 2.12, 2.06, 2.02], "Ga103–O258": [3.12, 3.48, 3.75, 3.87, 3.77, 2.58, 1.94], "Ga103–H260": [2.14, 1.51, 1.54, 1.56, 1.55, 1.55, 1.58], "O112–Al137": [2.75, 2.61, 2.25, 1.94, 1.97, 1.97, 1.94], "O113–Al201": [2.69, 2.7, 2.54, 2.02, 2.05, 2.04, 1.98], "Al172–O222": [2.03, 2.01, 2.06, 2.78, 2.71, 2.8, 2.94], "Al181–O211": [2.83, 2.9, 2.91, 2.71, 2.77, 2.51, 2.1], "Al181–O242": [2.02, 1.98, 1.95, 1.98, 1.98, 2.08, 2.39], "Al192–O255": [2.73, 2.85, 2.9, 2.68, 2.73, 2.61, 2.1], "Al201–O251": [2.87, 2.82, 2.66, 2.16, 2.25, 2.25, 2.18], "O234–Al246": [2.12, 2.13, 2.29, 2.52, 2.49, 2.54, 2.61], "O258–H260": [1.0, 2.15, 2.49, 2.52, 2.51, 2.45, 2.71]}}, "r²SCAN": {"distance_along_it_angstrom": [0.0, 1.4, 2.67, 4.41, 5.12, 6.71, 8.33], "uncorrected_energy_eV": [0.0, -0.09, -0.14, -0.07, 0.0, 0.68, 0.3], "lengths_angstrom": {"As92–Ga103": [2.41, 2.41, 2.4, 2.41, 2.41, 2.73, 3.28], "As92–H260": [3.74, 3.32, 3.3, 3.31, 3.23, 2.52, 1.89], "Ga100–O222": [2.91, 2.93, 2.87, 2.09, 2.11, 2.09, 2.03], "Ga103–O258": [3.1, 3.52, 3.74, 3.93, 3.72, 2.55, 1.94], "Ga103–H260": [2.1, 1.52, 1.54, 1.55, 1.54, 1.54, 1.59], "O112–Al137": [2.73, 2.68, 2.25, 1.96, 1.98, 1.98, 1.94], "O113–Al201": [2.68, 2.73, 2.52, 1.99, 2.04, 2.04, 1.98], "Al172–O222": [2.03, 2.0, 2.05, 2.74, 2.71, 2.78, 2.93], "Al181–O211": [2.82, 2.94, 2.91, 2.73, 2.77, 2.51, 2.09], "Al181–O242": [2.02, 1.98, 1.95, 2.01, 2.0, 2.09, 2.36], "Al192–O255": [2.73, 2.84, 2.89, 2.59, 2.69, 2.57, 2.1], "Al201–O251": [2.87, 2.85, 2.67, 2.19, 2.25, 2.27, 2.19], "O234–Al246": [2.12, 2.09, 2.28, 2.5, 2.48, 2.54, 2.62], "O258–H260": [1.01, 2.3, 2.49, 2.6, 2.52, 2.42, 2.72]}}}, "hydrogen's_vibrations_in_r²SCAN": {"moving_atoms_with_all_others_held": ["H260"], "harmonic_modes_per_cm": {"start": [633, 1102, 2795], "top": [503, 709, 1885], "end": [491, 602, 1646]}, "note": "The top's unstable mode needs atoms that are held here, so it isn't among these, and the top's zero-point term keeps a mode too many.", "zero_point_energy_to_add_eV": {"barrier": {"H": -0.089, "D": -0.063}, "reverse_barrier": {"H": 0.022, "D": 0.016}, "reaction_energy": {"H": -0.111, "D": -0.079}}}, "rates": {"about": "Estimates as (kT/h) exp(−barrier/kT), with any zero-point term above, and with no entropy or tunnelling. They are for atoms that already lie as at that end, so the supply of a reactant isn't in them. A barrier under 0.15 eV has none, nor has a path with no top between its ends, or an end that is held or that lies over a dip. The isotope ratio is from the harmonic partition functions of the modes above. An error of 0.1 eV is a factor of 18 at 125 °C, and of 6 at 400 °C.", "forward at 125 °C": {"log10_per_second": {"HSE06": 4.4, "HISS": 2.4, "LC-ωPBE": 2.3}, "spread_in_decades": 2.1, "rate_over_that_with_D_for_every_moving_H": 1.9}, "forward at 400 °C": {"log10_per_second": {"HSE06": 8.1, "HISS": 6.9, "LC-ωPBE": 6.9}, "spread_in_decades": 1.2, "rate_over_that_with_D_for_every_moving_H": 1.4}, "reverse at 125 °C": {"log10_per_second": {"HSE06": 8.0, "HISS": 7.7, "LC-ωPBE": 8.0, "r²SCAN": 8.2, "r²SCAN+rVV10": 8.3, "RPBE": 8.8}, "spread_in_decades": 1.1, "rate_over_that_with_D_for_every_moving_H": 0.9}, "reverse at 400 °C": {"log10_per_second": {"HSE06": 10.2, "HISS": 10.1, "LC-ωPBE": 10.2, "r²SCAN": 10.4, "r²SCAN+rVV10": 10.4, "RPBE": 10.7}, "spread_in_decades": 0.6, "rate_over_that_with_D_for_every_moving_H": 0.9}}, "electrons_in_HSE06": {"gap of GaAs, eV": 1.25, "start": {"iao_charges": {"O258": -0.65, "H259": 0.38, "H260": 0.34, "Ga103": 0.3}, "hirshfeld_spins": {"Ga103": 0.38, "As92": 0.1, "As93": 0.1, "H260": 0.08}, "localised orbitals over the valence edge of GaAs": [{"eV": 0.15, "spin": "up", "filling": 1.0, "largest_shares": {"Ga103": 0.25, "H260": 0.15, "As93": 0.11, "As92": 0.1}}, {"eV": 1.55, "spin": "down", "filling": 0.0, "largest_shares": {"Ga103": 0.23, "H260": 0.13, "As92": 0.08, "As93": 0.08}}]}, "top": {"iao_charges": {"O258": -0.8, "H259": 0.36, "H260": -0.05, "Ga103": 0.56}, "hirshfeld_spins": {"As92": 0.49, "Ga103": 0.11, "H260": 0.08}, "localised orbitals over the valence edge of GaAs": [{"eV": 0.87, "spin": "down", "filling": 0.0, "largest_shares": {"As92": 0.4, "H260": 0.11, "Ga103": 0.09}}]}, "end": {"iao_charges": {"O258": -0.73, "H259": 0.38, "H260": -0.11, "Ga103": 0.69}, "hirshfeld_spins": {"As92": 0.48, "Ga103": 0.12}, "localised orbitals over the valence edge of GaAs": [{"eV": 0.5, "spin": "up", "filling": 1.0, "largest_shares": {"As92": 0.38, "H260": 0.13, "Ga103": 0.07}}]}}, "ends_in_HSE06": {"start": [{"atom": "O258", "bonds_angstrom": {"H260": 0.995, "H259": 1.01, "Al181": 1.893}, "bond_angles_degrees": [106.6, 108.9, 116.2]}, {"atom": "H259", "bonds_angstrom": {"O258": 1.01}}, {"atom": "H260", "bonds_angstrom": {"O258": 0.995}}, {"atom": "Ga103", "bonds_angstrom": {"O106": 1.911, "As92": 2.413, "As93": 2.542}, "bond_angles_degrees": [104.8, 109.7, 117.7]}], "end": [{"atom": "O258", "bonds_angstrom": {"H259": 0.972, "Al181": 1.865, "Ga103": 1.938}, "bond_angles_degrees": [109.0, 115.3, 126.0]}, {"atom": "H259", "bonds_angstrom": {"O258": 0.972}}, {"atom": "H260", "bonds_angstrom": {"Ga103": 1.582, "As92": 1.919}, "bond_angles_degrees": [140.0]}, {"atom": "Ga103", "bonds_angstrom": {"H260": 1.582, "O106": 1.917, "O258": 1.938, "As93": 2.402}, "bond_angles_degrees": [97.9, 100.2, 103.2, 112.8, 116.7, 126.4]}]}, "near_atoms_in_HSE06_angstrom": {"start": {"H260": [0.83, -1.54, 0.23], "Ga103": [1.54, 0.32, -0.54], "As92": [-0.07, 1.36, -2.01], "O258": [0.68, -2.46, 0.6], "O112": [-0.3, 2.6, 0.92], "O211": [1.09, 0.38, 2.61], "O106": [2.57, 1.67, 0.34], "O110": [-1.58, -2.13, 1.54], "Ga100": [-1.51, 2.51, -0.42], "Al137": [2.05, 1.77, 2.08], "Al181": [0.23, -2.31, 2.43], "H259": [1.5, -2.99, 0.38], "Ga84": [-1.42, -0.21, -3.27], "Ga98": [-1.86, -3.16, -0.01], "As93": [2.77, -1.35, -2.0], "O255": [-0.56, -1.31, 3.66], "Al192": [-2.97, -1.2, 2.37], "O242": [2.24, -2.23, 2.63], "Al201": [-0.8, 3.52, 2.29], "As90": [-0.15, -4.21, -1.77], "O222": [-2.45, 3.97, 1.91], "O251": [1.99, 3.34, 2.93], "O233": [0.21, -4.0, 2.99], "O105": [2.69, -4.02, 0.25], "O114": [4.44, -2.19, 0.86], "Ga102": [4.02, -2.94, -0.72], "Al200": [3.29, -3.57, 1.95], "Al172": [-4.09, 2.99, 1.24], "O113": [0.52, 5.35, 0.83], "O234": [-4.3, 2.52, 3.01], "Ga101": [1.55, -5.46, -0.55], "Al246": [5.04, 1.82, 2.9], "Al175": [1.0, -5.5, 2.36]}, "top, those over 0.1 Å from the start": {"H260": [0.0, 0.0, 0.0], "Ga103": [1.47, -0.1, -0.46], "As92": [-0.28, 1.51, -1.91], "O258": [0.61, -2.31, 0.56], "O112": [0.14, 2.51, 0.98], "O211": [0.98, 0.26, 2.52], "O106": [2.51, 1.3, 0.26], "Ga100": [-1.53, 2.72, 0.06], "Al137": [1.72, 1.79, 1.9], "Al181": [0.2, -2.12, 2.33], "H259": [1.38, -2.86, 0.38], "Ga98": [-1.72, -3.15, 0.04], "As93": [2.74, -1.47, -2.0], "O255": [-0.67, -1.25, 3.66], "Al201": [-0.21, 3.78, 2.2], "As90": [-0.11, -4.33, -1.67], "O222": [-1.89, 4.05, 1.6], "O251": [1.93, 3.42, 2.82], "O233": [0.18, -3.81, 3.05], "O105": [2.76, -4.12, 0.29], "Ga102": [4.02, -3.04, -0.7], "Al172": [-4.36, 2.82, 1.17], "O113": [0.6, 5.27, 1.07], "O234": [-4.15, 2.66, 2.94], "Ga101": [1.6, -5.54, -0.39], "Al246": [4.8, 1.79, 2.94], "Al175": [1.04, -5.24, 2.51]}, "end, those over 0.1 Å from the start": {"H260": [0.2, 0.26, -0.83], "Ga103": [1.58, -0.35, -0.38], "As92": [-0.5, 1.63, -1.98], "O258": [0.97, -1.9, 0.61], "O112": [0.17, 2.51, 0.96], "O211": [0.74, 0.13, 2.45], "O106": [2.51, 1.17, 0.33], "O110": [-1.52, -1.99, 1.37], "Ga100": [-1.56, 2.74, 0.11], "Al137": [1.65, 1.68, 1.9], "Al181": [0.14, -1.87, 2.28], "H259": [1.59, -2.63, 0.47], "As93": [2.85, -1.52, -2.06], "O255": [-1.03, -1.24, 3.61], "Al192": [-2.79, -1.14, 2.49], "O242": [2.48, -2.23, 2.68], "Al201": [-0.08, 3.84, 2.14], "As90": [-0.1, -4.27, -1.64], "O222": [-1.81, 4.09, 1.59], "O251": [1.95, 3.38, 2.79], "O233": [0.2, -3.67, 2.97], "O105": [2.77, -4.05, 0.3], "O114": [4.6, -2.23, 0.83], "Ga102": [4.1, -3.03, -0.72], "Al200": [3.47, -3.51, 1.95], "Al172": [-4.42, 2.8, 1.19], "O113": [0.66, 5.31, 1.05], "O234": [-4.17, 2.68, 2.95], "Ga101": [1.64, -5.49, -0.42], "Al246": [4.72, 1.76, 2.97], "Al175": [1.1, -5.11, 2.45]}}, "other_routes_in_r²SCAN": ["Its top lies 0.10 eV over the given one's."], "run_times": ["r²SCAN relaxation in our DFT code (257 atoms): 99 s on 16 vCPUs (AMD EPYC).", "r²SCAN single point with a search for lower states in our DFT code, 2 runs (256 to 257 atoms): 109 to 244 s each on 32 vCPUs (AMD EPYC).", "sketches of the reaction's routes from a model of springs: 4 s on 2 vCPUs (AMD EPYC).", "searches for saddles and their ends with a learned potential, and not DFT (259 atoms): 108 s on one shared H100.", "r²SCAN single point in our DFT code, 3 runs (259 atoms): 242 to 351 s each on 16 vCPUs (AMD EPYC 9755, Intel Xeon 6975P-C).", "r²SCAN relaxation of a reaction's end in our DFT code, 7 runs (256 to 259 atoms): 259 to 1,601 s each on 16 vCPUs (AMD EPYC, Intel Xeon, Intel Xeon 6975P-C).", "r²SCAN elastic band in our DFT code, 2 runs (259 atoms): 126 to 166 s each on one H100.", "r²SCAN relaxation of a reaction's end in our DFT code, 2 runs (259 atoms): 18 s each on one H100.", "r²SCAN single point with a search for lower states in our DFT code, 3 runs (259 atoms): 17 to 30 s each on one H100.", "HSE06 relaxation in our DFT code (257 atoms): 25 s on one H200.", "HSE06 single point with a search for lower states in our DFT code (257 atoms): 46 s on one H200.", "HSE06 relaxation of a reaction's end in our DFT code, 3 runs (256 to 259 atoms): 28 to 36 s each on one H100.", "HSE06 elastic band in our DFT code (259 atoms): 527 s on one H100.", "HSE06 single point with a search for lower states in our DFT code, 4 runs (256 to 259 atoms): 56 to 104 s each on one H100.", "HISS single point with a search for lower states in our DFT code, 4 runs (256 to 259 atoms): 69 to 129 s each on one H100.", "HISS single point with a search for lower states in our DFT code (257 atoms): 120 s on one H200.", "RPBE single point with a search for lower states in our DFT code, 3 runs (259 atoms): 15 to 24 s each on one H100.", "RPBE single point with a search for lower states in our DFT code, 2 runs (256 to 257 atoms): 240 to 323 s each on 32 vCPUs (Intel Xeon).", "r²SCAN+rVV10 single point with a search for lower states in our DFT code, 3 runs (259 atoms): 17 to 25 s each on one H100.", "r²SCAN+rVV10 single point with a search for lower states in our DFT code, 2 runs (256 to 257 atoms): 240 to 293 s each on 32 vCPUs (Intel Xeon).", "LC-ωPBE single point with a search for lower states in our DFT code, 4 runs (256 to 259 atoms): 108 to 212 s each on one H100.", "LC-ωPBE single point with a search for lower states in our DFT code (257 atoms): 92 s on one H200.", "r²SCAN displacements of hydrogen in our DFT code, 3 runs (259 atoms): 1,104 to 1,431 s each on 16 vCPUs (Intel Xeon, Intel Xeon Platinum 8488C)."]}